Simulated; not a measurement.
{"formula": "ThB6", "space_group": "Pm-3m", "property": "Bader charges", "method": {"name": "r²SCAN, with Bader's analysis of the density", "program": "our DFT code", "known_error": "In our tests on over 100 crystals, our DFT code's and VASP's mean charges of an element differed by 0.01 e in the median, and by about 0.3 e at most, in perchlorates, where our DFT code's match a calculation with all the electrons."}, "notes": ["A Bader charge is not an oxidation state: in a salt it's usually smaller, and in an alloy it also counts how the atoms share the space.", "Our own script averages the atoms' charges, and gives any maximum of the density on a bond between two like atoms of a non-metal or metalloid to those atoms.", "Electrons between the atoms, as in an electride, count as an atom's unless the density has a maximum there.", "The values leave out spin–orbit coupling."], "values": {"mean_charges_e": {"Th": 2.06, "B": -0.34}, "mean_basin_volumes_Å3": {"Th": 20.3, "B": 8.2}}, "structure": {"cell": {"a": 4.108}, "sites": [["Th", "1a", 0, 0, 0], ["B", "6f", 0.1976, 0.5, 0.5]], "relaxed_in": "r²SCAN", "starting_structure": "a calculated one from the Materials Project"}, "ground_state": {"method": "r²SCAN", "program": "our DFT code", "energy_above_hull_meV_per_atom": 0, "magnetic_order": "none"}, "run_times": {"this_property": ["Our DFT code, r²SCAN single point with Bader charges (7 atoms, 1,372 k-points): 9 s on 4 vCPUs (AMD EPYC)."]}}